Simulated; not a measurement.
{"formula": "Sc3PdSi2", "space_group": "Pnma", "property": "orbital make-up of the electronic states", "method": {"name": "r²SCAN, with Löwdin's projections of the states", "program": "our DFT code", "known_error": "In our tests on 61 crystals, our DFT code and VASP agreed within 0.05 eV on a centre and 1 point on a share nine times in ten, but another choice of orbitals often changes a share by 10 to 60% of itself, and typically moves a centre by 0.1 eV, or by 0.3 for an early metal's d and 0.7 for a metal's p."}, "notes": ["Our DFT code projects the states on free atoms' orbitals, made orthogonal by Löwdin's method, and our own script averages over energy, so counts and shares are approximate.", "A shell's centre is the mean energy of the middle 80% of its filled states, over all its element's atoms, and its marks are the means around their 10% and 90% points. Its count includes its share of the bonds, so a formally empty shell has one too.", "Energies are from the Fermi level, and states are counted down to −12 eV, or −17 for Sc 3d and Si 3p. A shell may have gaps between its marks, so its centre is a mean and needn't be a level. Weight in a distant band can pull a mark far out, and the centre too.", "Densities of states are of both spins, and are converged to about 5%, except beside narrow peaks and in dips. Those at the Fermi level are averaged over about 0.1 eV, so beside a steep edge they take in its tail.", "The rest of the states lies in shells that aren't named, such as most elements' outer s, or in no orbital, as between the atoms. Most metals' empty p shells aren't projected on, so their neighbours' counts and shares take in part of that weight.", "The d shell of Sc is wide enough to take in part of the neighbours' states, so its weight in the filled states and at the Fermi level can be too high."], "caution": "The crystal's structure or ground state is in some doubt; see the notes after the results.", "values": {"filled_shells": {"Sc 3d": {"electrons_per_atom": 1.8, "centre_eV": -1.92, "lower_mark_eV": -5.6, "upper_mark_eV": -0.3}, "Pd 4d": {"electrons_per_atom": 9.2, "centre_eV": -4.19, "lower_mark_eV": -5.2, "upper_mark_eV": -2.5}, "Si 3p": {"electrons_per_atom": 3.4, "centre_eV": -2.51, "lower_mark_eV": -4.9, "upper_mark_eV": -0.8}}, "states_at_the_fermi_level_per_eV_per_atom": 0.48, "mean_states_per_eV_per_atom_in_ranges_from_the_fermi_level": {"−1.5 to 0 eV": 0.58, "−0.3 to 0 eV": 0.43, "0 to 0.3 eV": 0.56, "0 to 1.5 eV": 0.72}, "shares_at_the_fermi_level_percent": {"Sc 3d": 70, "Si 3p": 11, "Pd 4d": 4, "the rest": 16}, "states_at_the_fermi_level_per_eV_per_atom_of_its_element": {"Sc 3d": 0.67, "Pd 4d": 0.12, "Si 3p": 0.15}}, "structure": {"cell": {"a": 10.835, "b": 4.099, "c": 10.257}, "sites": [["Sc", "4c", 0.0501, 0.25, 0.1237], ["Sc", "4c", 0.2175, 0.25, 0.8081], ["Sc", "4c", 0.3695, 0.25, 0.0687], ["Pd", "4c", 0.1245, 0.25, 0.3758], ["Si", "4c", 0.314, 0.25, 0.5108], ["Si", "4c", 0.4919, 0.25, 0.8121]], "relaxed_in": "r²SCAN", "starting_structure": "a calculated one from the Alexandria database"}, "ground_state": {"method": "r²SCAN", "program": "our DFT code", "energy_above_hull_meV_per_atom": 66, "magnetic_order": "ferromagnetic", "kind_of_order_is_decided_in_this_method": false}, "notes_on_the_results": {"notes": ["Within 1.5 eV of the Fermi level the density of states, per eV and atom and averaged over about 0.1 eV, is highest (0.82) at +0.40 eV. Within 1.5 eV of the Fermi level it is lowest (0.41) at −0.20 eV.", "The remaining notes are on the crystal's structure and ground state.", "The magnetic order is undecided, since the lowest states are too close to rank with confidence. DFT often gives a metal weak moments that the real one lacks, so this one's may not be real."]}, "run_times": {"this_property": ["Our DFT code, r²SCAN single point with density of states (24 atoms, 144 k-points, 672-point k-mesh for the density of states, spin-polarised): 6.5 min on 16 vCPUs (Intel Xeon)."]}}